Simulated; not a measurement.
{"film": "amorphous In–Ga–Zn oxide (In:Ga:Zn = 1:1:2)", "defect": "none", "method": "Plane-wave PAW DFT in VASP 6.6.1, with the potentials In_d, Ga_d_GW, Zn, O and H, at 450 eV, in a periodic amorphous cell of about 72 metal atoms, made self-consistent at the one k-point (¼, ¼, ¼). Each run begins with a rough one in PBEsol, which in a charged cell gives a BRMIX warning, as it starts from neutral atoms. Every run is a single point at a structure that r²SCAN relaxed in our DFT code, in a cell that a learned potential had quenched. r²SCAN and LAK are meta-GGAs, and HSE06 is a screened hybrid. A quadrupole coupling, as NMR sees it, is C_Q = eQV_zz/h, where V_zz is the largest principal value in size of the electric field gradient at the nucleus, with the atoms at rest and no spin. η is that tensor's asymmetry, from 0 to 1, and near 1 the sign of C_Q means little. Q is 2.85783 for ²H, −25.58 for ¹⁷O, 772 for ¹¹⁵In, 107 for ⁷¹Ga and 122 for ⁶⁷Zn, in mb (Pyykkö, Mol. Phys. 116, 1328, 2018), the last good to 8%. The cores are frozen, so their polarisation is left out. Semicore r²SCAN frees the s and p shells under the metals' d shells, with their _sv_GW potentials at 520 eV. In, Ga and Zn count as bonded to O within 2.65, 2.35 and 2.5 Å, and to H within 2.45, 2.2 and 2.25, and H to O within 1.3.", "film's_making": "The film is modelled by 8 cubic, periodic and stoichiometric cells of 162 atoms, with no surface and no hydrogen of their own. A learned potential cooled each from a melt, at 30 K/ps from 1,900 to 700 K, at no pressure. Most compositions were cooled more slowly, but those like this one then tend to crystallise. r²SCAN relaxed the cells to zero pressure, though a cube keeps a shear stress of about 1 GPa, and aged them: it put a vacancy (neutral, and +2) or a proton at each O, or a hydride beside each metal atom, relaxed, undid that and relaxed again, and kept any form that was over 0.04 eV lower with no O–O or metal–metal bond. A wider search can still find lower ones. A sputtered or ALD film isn't made so, and its structure may differ.", "known_errors": "Against PySCF's r²SCAN with all electrons in 11 small molecules, the gradients at In, Ga and Zn were on average 10 to 12% too small with the usual potentials, and 2 to 4% with semicore ones, which free the next s and p shells. With either they were about 4% too small at O, and 3% too large at H. In four cells of amorphous InGaZnO₄, semicore potentials raised In's by 10%, Ga's by 9% and Zn's by 4%. No value here is corrected for that. In five defects' cells with the usual potentials, a cutoff of 600 eV or four k-points moved an element's in r²SCAN by under 1% on average. No larger cell was tried, and no second code has repeated a film.", "lab_check": "Against seven measured couplings of Zn, Ga and O in crystalline oxides and hydroxides, r²SCAN's median miss was 20%, which misses our bar of 15%, LAK's 20% and HSE06's 18%. r²SCAN's were 20 to 26% too small at three Ga, 43% at the one Zn, and up to 17% too large at three O. With semicore potentials, which we tried afterwards, its median miss was 18%. We found none at In or H, or in a film.", "summary_of": "Quadrupole couplings", "density_g/cm³": 5.67, "cells": 8, "the mean size of ¹¹⁵In's C_Q over a cell's atoms, in MHz": {"values": 8, "mean": {"r²SCAN": 208, "LAK": 206, "HSE06": 219, "semicore r²SCAN": 227}, "standard_deviation": {"r²SCAN": 9, "LAK": 9, "HSE06": 10, "semicore r²SCAN": 10}, "least": {"r²SCAN": 199, "LAK": 198, "HSE06": 210, "semicore r²SCAN": 218}, "most": {"r²SCAN": 224, "LAK": 222, "HSE06": 237, "semicore r²SCAN": 244}}, "the mean size of ¹⁷O's C_Q over a cell's atoms, in MHz": {"values": 8, "mean": {"r²SCAN": 3.51, "LAK": 3.28, "HSE06": 3.66, "semicore r²SCAN": 3.51}, "standard_deviation": {"r²SCAN": 0.11, "LAK": 0.09, "HSE06": 0.11, "semicore r²SCAN": 0.11}, "least": {"r²SCAN": 3.29, "LAK": 3.09, "HSE06": 3.43, "semicore r²SCAN": 3.29}, "most": {"r²SCAN": 3.67, "LAK": 3.42, "HSE06": 3.82, "semicore r²SCAN": 3.67}}, "the mean size of ⁶⁷Zn's C_Q over a cell's atoms, in MHz": {"values": 8, "mean": {"r²SCAN": 22.4, "LAK": 22.8, "HSE06": 23.0, "semicore r²SCAN": 23.2}, "standard_deviation": {"r²SCAN": 1.4, "LAK": 1.4, "HSE06": 1.4, "semicore r²SCAN": 1.5}, "least": {"r²SCAN": 20.1, "LAK": 20.5, "HSE06": 20.7, "semicore r²SCAN": 20.7}, "most": {"r²SCAN": 24.8, "LAK": 25.2, "HSE06": 25.3, "semicore r²SCAN": 25.7}}, "the mean size of ⁷¹Ga's C_Q over a cell's atoms, in MHz": {"values": 8, "mean": {"r²SCAN": 15.4, "LAK": 15.4, "HSE06": 16.0, "semicore r²SCAN": 16.8}, "standard_deviation": {"r²SCAN": 1.3, "LAK": 1.3, "HSE06": 1.3, "semicore r²SCAN": 1.4}, "least": {"r²SCAN": 13.4, "LAK": 13.4, "HSE06": 14.0, "semicore r²SCAN": 14.6}, "most": {"r²SCAN": 16.9, "LAK": 17.0, "HSE06": 17.6, "semicore r²SCAN": 18.5}}}